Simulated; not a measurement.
{"step": "CH3NH2* → CH3* + NH2*", "face": "Rh(111)", "about": "Part of a network of reactions for the thermal atomic layer deposition of Rh on itself. The slab was cut from the crystal at rev-vdW-DF2's lattice (a = 3.811 Å), and is 6.6 Å thick, with its lowest 50% of atoms held. In rev-vdW-DF2's tests of this slab with Cl, CO and an adatom, a finer k-mesh than the energies' moved an energy of adsorption by up to 0.01 eV (0.6%), a wider cell (where the site was the same) by 0.04 eV (2.1%), and more held layers by 0.06 eV (3.0%), where the percentages are of those energies' mean size. The clean slab has no moment in rev-vdW-DF2, but r²SCAN+rVV10 has a magnetic state that is 3 meV an atom lower, which isn't used.", "method": "Plane-wave PAW DFT in our DFT code. rev-vdW-DF2 made the structures and vibrations, from starts that learned potentials proposed, and r²SCAN+rVV10, optB88-vdW and RPBE are single points on those structures. optB88-vdW is close kin to rev-vdW-DF2, so their agreement shows little, and RPBE has no dispersion, so it binds large fragments too weakly. A star marks what is adsorbed. Each fragment is alone in its cell on a clean face, where a film that grows is crowded and rough. Energies are electronic, with no zero-point energy unless they say so. The slab is Rh64, with its lowest 32 atoms held, in a cell of 1.01 nm² by 25 Å, with a dipole correction. Its k-mesh is 2×2 shifted for structures and 3×3 shifted for energies, which are extrapolated from a Gaussian smearing of 0.2 eV. Each energy had a search for lower electronic states. rev-vdW-DF2's also tested for a magnet, and the other methods have spin only where it found one. Wavenumbers are with the slab held still, so by the reduced mass the stretch of a bond to one of its atoms is too low, by up to about half where that atom is much the lighter. Reactants and products are each at their lowest found, and apart, from runs that aren't among those timed here. Free molecules and solids were relaxed in rev-vdW-DF2 too, in cells and meshes of their own, and each method has one cutoff for them and the slab. Atoms count as bonded within 1.22 times the sum of their covalent radii plus 0.1 Å, and hollows of different stacking aren't told apart.", "search": "The learned potential PET-MAD began 18 scans and 40 guesses with the bonds half made, and refined the lowest, which it also tried at 24 other places. Another learned potential climbed from 32 copies of the lowest tops. DFT tried 1 of the lowest paths, and a lower one may exist. Moves between sites and conformers are taken to be faster than the step. One calculator jumped between all these structures, which is the likely cause of any warning on its trajectory's energy.", "known_errors": ["Against 15 barriers of small molecules on Ru, Rh, Ir and NiAl, derived from measurements (three are those of functionals that match molecular beams, one of them RPBE), the mean absolute error was 0.41 eV (46% of the mean size) in rev-vdW-DF2, 0.50 (55%) in r²SCAN+rVV10, 0.35 (39%) in optB88-vdW and 0.16 (18%) in RPBE. On average rev-vdW-DF2 put the 7 from the gas 0.56 eV (77%) too low, the 5 splittings on the surface 0.29 eV (31%) too low and the 3 recombinations 0.28 eV (22%) too high. In rev-vdW-DF2, 29 differences between them of over 0.2 eV (0.87 on average) were 58% off, and 86% had the right sign. So rev-vdW-DF2 missed our pass mark (0.2 eV and 25%, with differences under 50% off and 85% right in sign). RPBE met it. Trends between faces are barely tested. No measured case had a halogen, a precursor or a large ligand, or was on Mo or a silicide.", "A random 162 steps were searched again on PET-MAD alone, about three times as hard and from another seed. In rev-vdW-DF2 its top was over 0.1 eV lower (about 14% of a typical barrier) in 24, and that much higher in 11. Only 10 of the lower ones were converged saddles that lead to the products, and those were at most 0.5 eV lower.", "As a test of the program alone, VASP made r²SCAN+rVV10 single points on the same structures for 1099 steps of smaller fragments without spin. Its barriers differed from our DFT code's by a mean 0.004 eV (0.6% of their mean size), and by at most 0.03."], "outcome": "The top is a saddle that was converged on DFT's forces, with a negative curvature along its mode. DFT relaxations from its two sides gave the structures before and after it. Those could stop at 0.05 eV/Å, so either may be a shelf and no true minimum.", "top_above_the_reactants_eV": {"rev-vdW-DF2": 2.02, "r²SCAN+rVV10": 2.08, "optB88-vdW": 2.05, "RPBE": 2.19, "range": "0.17 eV, 8% of their mean size (0.06 eV without RPBE)"}, "top_above_the_free_molecule_eV": {"rev-vdW-DF2": 0.68, "r²SCAN+rVV10": 0.58, "optB88-vdW": 0.69, "RPBE": 1.6, "range": "1.02 eV, 115% of their mean size (0.11 eV without RPBE)", "signs": "agree"}, "reaction_energy_eV": {"rev-vdW-DF2": 0.15, "r²SCAN+rVV10": -0.01, "optB88-vdW": 0.27, "RPBE": 0.47, "range": "0.48 eV, 213% of their mean size (0.28 eV without RPBE)", "signs": "too near zero to tell"}, "rates": {"about": "By transition-state theory, at kT/h over the highest in free energy of the top and the two sides, with no tunnelling, diffusion or count of equivalent paths. Where two fragments meet, a constant is per site, and is to be multiplied by both coverages. The adsorbate's atoms vibrate harmonically on a rigid slab, with imaginary modes and those under 50 cm⁻¹ raised to that, which understates the entropy of what is loosely bound.", "°C": [200, 300, 400], "forward": {"rev-vdW-DF2_zero_point_change_to_the_top_eV": -0.14, "rev-vdW-DF2_prefactor_over_the_top_at_300_°C_per_s": "5.6e+12", "log10_rate_constant_per_s": {"rev-vdW-DF2": [-7.4, -3.8, -1.2], "r²SCAN+rVV10": [-8.1, -4.4, -1.7], "optB88-vdW": [-7.7, -4.0, -1.5], "RPBE": [-9.1, -5.2, -2.5], "range": [1.7, 1.4, 1.3], "range_without_RPBE": [0.7, 0.6, 0.5]}}, "backward": {"rev-vdW-DF2_zero_point_change_to_the_top_eV": 0.07, "rev-vdW-DF2_prefactor_over_the_top_at_300_°C_per_s": "3.9e+13", "log10_rate_constant_per_s": {"rev-vdW-DF2": [-7.1, -3.5, -0.9], "r²SCAN+rVV10": [-9.5, -5.4, -2.6], "optB88-vdW": [-6.1, -2.7, -0.2], "RPBE": [-5.5, -2.1, 0.2], "range": [4.0, 3.3, 2.8], "range_without_RPBE": [3.4, 2.7, 2.4]}}, "from_the_gas": {"about": "Of an ideal gas that is trapped at every collision, and then either leaves or takes this step, on 15 sites a nm².", "collisions_per_site_and_s_at_10_Pa": [14000.0, 13000.0, 12000.0], "log10_chance_per_collision": {"rev-vdW-DF2": [-10.6, -9.2, -8.3], "r²SCAN+rVV10": [-9.6, -8.4, -7.6], "optB88-vdW": [-10.7, -9.4, -8.4], "RPBE": [-20.3, -17.3, -15.2], "range": [10.7, 8.9, 7.6], "range_without_RPBE": [1.1, 1.0, 0.8]}}}, "in_rev-vdW-DF2": {"apart": {"CH3NH2*": "N to 1 Rh", "CH3*": "C to 3 Rh", "NH2*": "N to 2 Rh"}, "along_the_path": {"before": {"eV_against_the_top_on_the_structures_mesh": -2.0, "parting_C1–N5_Å": 1.48, "bonded": "N to 1 Rh"}, "top": {"eV_against_the_top_on_the_structures_mesh": 0.0, "parting_C1–N5_Å": 1.9, "bonded": "C to 1 Rh; N to 2 Rh"}, "after": {"eV_against_the_top_on_the_structures_mesh": -1.61, "parting_C1–N5_Å": 2.92, "bonded": "C to 2 Rh; H to 1 Rh; N to 2 Rh"}}, "at_the_top": {"bonds_to_the_slab_Å": {"C1–Rh(s)": [2.38], "N5–Rh(s)": [2.1, 2.23]}, "own_bonds_Å": {"C1–H2": 1.09, "C1–H3": 1.09, "C1–H4": 1.11, "N5–H6": 1.02, "N5–H7": 1.02}, "bader_charge_e": 0.03, "bader_charges_e": {"C1": -0.03, "H2": 0.05, "H3": 0.05, "H4": 0.07, "N5": -0.9, "H6": 0.39, "H7": 0.39}, "work_function_eV": {"clean": 5.43, "with_it": 4.39}, "d_band_centre_of_the_bonded_atoms_when_clean_eV": -1.77, "largest_move_of_a_slab_atom_Å": 0.24, "wavenumbers_cm-1": "623i 69 138 143 149 238 406 594 747 862 921 960 1177 1352 1360 1467 2744 3028 3118 3320 3423", "structure_Å": "C1 0.00 0.00 2.58; H2 -0.11 0.92 3.16; H3 -0.12 -0.92 3.15; H4 0.98 0.00 2.05; N5 -1.74 0.01 1.83; H6 -2.08 -0.82 2.32; H7 -2.07 0.86 2.30; Rh(s) -0.38 0.02 0.24; Rh(s) -3.08 0.02 0.05"}}, "notes": ["No barrier was sought between the gas and its adsorbed state."], "run_times": ["a search for a fragment's poses with the learned potential PET-MAD (71 atoms): 203 s on 16 vCPUs (AMD EPYC).", "a search for a step's saddles with the learned potential PET-MAD (71 atoms): 1,063 s on 16 vCPUs (AMD EPYC).", "rev-vdW-DF2 search for a saddle and its ends in our DFT code, with the learned potential PET-MAD choosing the steps (71 atoms): 784 s on 16 vCPUs (AMD EPYC).", "rev-vdW-DF2 relaxation of a slab in our DFT code (64 atoms): 27 s on 16 vCPUs (AMD EPYC).", "rev-vdW-DF2 single point on a slab in our DFT code, with a search for lower electronic states, 3 runs (64 to 71 atoms): 18 to 379 s each on 16 vCPUs (AMD EPYC).", "r²SCAN+rVV10 single point on a slab in our DFT code, with a search for lower electronic states, 2 runs (64 to 71 atoms): 101 to 243 s each on 16 vCPUs (AMD EPYC).", "optB88-vdW single point on a slab in our DFT code, with a search for lower electronic states, 2 runs (64 to 71 atoms): 40 to 61 s each on 16 vCPUs (AMD EPYC).", "RPBE single point on a slab in our DFT code, with a search for lower electronic states, 2 runs (64 to 71 atoms): 29 to 62 s each on 16 vCPUs (AMD EPYC).", "searches for saddles and their ends with a learned potential, and not DFT (71 atoms): 17 s on one shared H100.", "rev-vdW-DF2 force constants of an adsorbate by finite differences in our DFT code, 2 runs (71 atoms): 291 to 518 s each on 16 vCPUs (AMD EPYC)."]}